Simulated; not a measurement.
{"formula": "Zn2V2O7", "space_group": "C2/c", "property": "point defect", "of": {"defect": "Mn on Zn's site"}, "method": {"name": "r²SCAN supercell at one k-point, searched from several starting structures in PBEsol, corrected for its size, and set against HSE06's band edges", "program": "VASP 6.6.1, with our DFT code for the band edges and the permittivity, and pydefect 0.10.1 for the correction", "known_error": "Twenty-nine levels of Ti to Cu, nearly all in tetrahedral semiconductors, were 0.2 eV from measured ones on average, but both in gaps of over 3.5 eV were 0.8 too high; formation energies were 0.5 eV off for Schottky and Frenkel pairs, nearly all in halides, and a like calculation of neutral oxygen vacancies was 0.8 eV off."}, "notes": ["Charges from +3 to −3 were calculated, in a supercell of 88 atoms whose images lie 10.1 Å apart. There, at one mean-value k-point, away from Γ, VASP relaxed 37 defect structures with PBEsol, and then, with r²SCAN, the best at each charge that the defect held. A relaxation stops, often at its first step in the second functional, once it is predicted to gain under 4 meV more in the first or 8 meV in the second, and that gain is counted. One that runs out of steps may have up to 50 meV left. The size correction (after Kumagai and Oba) uses a static permittivity of 8.7 to 10.6 by axis.", "Where Mn has a partly filled d or f shell, its levels are less sure, since r²SCAN misplaces such a shell.", "The remaining notes are on the crystal's structure and ground state.", "In our tests on thirteen oxides of pentavalent V, the gap in r²SCAN was from 13% narrower than the measured one to 30% wider, and more often wider."], "caution": "Some of these results are doubtful; see the notes after them.", "values": {"host_band_gap_eV": 4.04, "stable_charges": [2, 1, 0], "transition_levels": [{"charges": "+2/+1", "above_valence_band_eV": 0.98, "below_conduction_band_eV": 3.05}, {"charges": "+1/0", "above_valence_band_eV": 2.34, "below_conduction_band_eV": 1.69}], "formation_energy_with_fermi_level_at_valence_band_top_eV": {"+3": -3.29, "+2": -3.31, "+1": -2.33, "0": 0.01}, "formation_energy_with_fermi_level_in_mid_gap_eV": -0.31, "growth_for_these_energies": {"favours_the_defect": "most", "chemical_potentials_from_elements_at_0_K_eV": {"Mn": -1.93, "Zn": -0.95}, "in_equilibrium_with": ["solid Mn₂V₂O₇"]}, "unpaired_electrons": {"+2": 3, "+1": 4, "0": 5}, "capture_of_a_carrier": {"charge_before": 0, "captures": "hole", "zero_phonon_line_eV": 2.34, "relaxation_energy_eV": null, "mean_phonon_energy_meV": null, "huang_rhys_factor": null, "classical_barrier_to_nonradiative_capture_eV": null, "emission_peak_if_radiative_eV": null, "emission_width_at_300_K_eV": null}}, "structure": {"cell": {"a": 7.47, "b": 8.262, "c": 10.1, "beta": 111.62}, "sites": [["Zn", "8f", 0.1773, 0.0744, 0.4791], ["V", "8f", 0.2436, 0.255, 0.7936], ["O", "4e", 0, 0.6879, 0.25], ["O", "8f", 0.1108, 0.096, 0.105], ["O", "8f", 0.2156, 0.2703, 0.3618], ["O", "8f", 0.2169, 0.4163, 0.1143]], "relaxed_in": "r²SCAN", "starting_structure": "a calculated one from the Materials Project"}, "ground_state": {"method": "r²SCAN", "program": "our DFT code", "energy_above_hull_meV_per_atom": 0, "magnetic_order": "none"}, "notes_on_the_results": {"notes": ["Aligned by the mean electrostatic potential, HSE06's valence-band top lies 0.78 eV below r²SCAN's, and its conduction-band bottom 0.50 eV above r²SCAN's, whose gap is 2.76 eV with the supercell's settings. Unless it is said below, a deep level stays put while those edges move, so its depth changes by that edge's shift.", "At a charge of +2, with three unpaired electrons and 92% of the atoms' spin on one Mn, it has 5 O at 1.80 to 1.90 Å, where Zn had 5 O at 1.94 to 2.09 Å. At a charge of +1, with four unpaired electrons and 92% of the atoms' spin on one Mn, it has 5 O at 1.87 to 2.03 Å, where Zn had 5 O at 1.94 to 2.09 Å. At a charge of 0, with five unpaired electrons and 88% of the atoms' spin on one Mn, it has 5 O at 1.95 to 2.07 Å, where Zn had 5 O at 1.94 to 2.09 Å.", "At a charge of 0 the defect can capture a hole from the valence-band top, which frees 2.34 eV. The energy that the atoms then give to phonons is too sensitive to the small forces that were left on the initial structure, so it isn't given, and nor is what follows from it. Any error in HSE06's gap passes into these energies. Transitions within Mn's own d or f shells weren't calculated.", "With the Fermi level at the valence-band top, the formation energy is 5.39 eV at a charge of −1. By these runs that charge is never stable, and in a larger cell the defect may not keep it.", "O₂ is taken as no richer than at 1000 K and 1 bar, and all else is at 0 K. Elemental Mn is taken as antiferromagnetic, body-centred cubic δ-Mn. That came out below α-Mn, the real form at room temperature, in the collinear magnetic orders that we calculated. With the Fermi level less than 2.33 eV above the valence-band top its energy is below zero, so it would form until it had pushed the Fermi level back.", "The size correction reaches 1.6 eV, so the energy at a charge of +3 is less sure. Only the nearest neighbours are listed, so longer bonds may be left out. In such a compound of V, HSE06's gap may be too wide as well as too narrow, and the levels' depths err with it. The edges' error also passes into the formation energies of charged states, and of those with a shallow or localised carrier."]}, "run_times": {"this_property": ["Our DFT code, r²SCAN single point (22 atoms, 30 k-points): 11 s on 4 vCPUs (AMD EPYC).", "Our DFT code, HSE06 single point with band energies (22 atoms, 30 k-points, bands at 2 k-points): 1.9 min on 16 vCPUs (AMD EPYC).", "Our DFT code, r²SCAN single point with band energies (22 atoms, 75 k-points, bands at 4 k-points): 13 s on 4 vCPUs (AMD EPYC).", "Our DFT code, r²SCAN DFPT Γ-point phonons, permittivity and Born charges with their ground state (22 atoms, 48 k-points, further k-points of its own for the field's response): 45 s on 16 vCPUs (AMD EPYC).", "pydefect, finite-size charge corrections, 39 runs: 2 to 4 s each on 4 vCPUs, summing to 92 s.", "Its runs, timed or not, include those on the perfect crystal, and any on an element, but not those behind its hull of competing phases."]}}